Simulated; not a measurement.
{"formula": "TmP5O14", "space_group": "C2/c", "property": "effective masses", "method": {"name": "r²SCAN without spin–orbit coupling or phonons, as the bare bands' conductivity masses, averaged over each edge's carriers at 300 K", "program": "Our DFT code and BoltzTraP2 26.3.1"}, "notes": ["A carrier's mass is the harmonic mean over directions.", "The distance to the next band is the least at one k-point, among the states within 0.1 eV of the edge.", "A density-of-states mass gives the effective density of states at 300 K, and can lie under the conductivity mass where a band isn't parabolic.", "Real 4f levels, which are left out, can lie within the gap, and then take the place of a band edge.", "Coordinates of k are in the reciprocal axes of the conventional cell.", "The remaining notes are on the crystal's structure and ground state.", "Tm is calculated as trivalent, with its 4f electrons held in the core, so their moment and levels are left out. Its PAW file is pslibrary's, regenerated with an added f projector that was set by agreement with VASP.", "Tm's empty 4f level may really lie below the conduction band, and narrow the gap.", "The gap in r²SCAN is usually too narrow, unless a real 4f level lies inside it."], "caution": "Some of these results are doubtful; see the notes after them.", "structure": {"cell": {"a": 12.845, "b": 12.723, "c": 12.356, "beta": 91.36}, "sites": [["Tm", "4e", 0, 0.0189, 0.25], ["Tm", "4e", 0, 0.4683, 0.25], ["P", "8f", 0.0241, 0.3505, 0.534], ["P", "8f", 0.1448, 0.0341, 0.9992], ["P", "8f", 0.1495, 0.1686, 0.6031], ["P", "8f", 0.1747, 0.2474, 0.2607], ["P", "8f", 0.1829, 0.3645, 0.8905], ["O", "8f", 0.0245, 0.4007, 0.427], ["O", "8f", 0.0598, 0.4049, 0.6344], ["O", "8f", 0.0769, 0.0653, 0.089], ["O", "8f", 0.0862, 0.2411, 0.5227], ["O", "8f", 0.0904, 0.1281, 0.6937], ["O", "8f", 0.0917, 0.3025, 0.9433], ["O", "8f", 0.1098, 0.0391, 0.8855], ["O", "8f", 0.1132, 0.1533, 0.2859], ["O", "8f", 0.1249, 0.3481, 0.2315], ["O", "8f", 0.153, 0.4536, 0.8216], ["O", "8f", 0.193, 0.0826, 0.5253], ["O", "8f", 0.244, 0.2744, 0.8348], ["O", "8f", 0.2462, 0.237, 0.6357], ["O", "8f", 0.2497, 0.3971, 0.9933]], "relaxed_in": "r²SCAN", "starting_structure": "a measured one from the Crystallography Open Database"}, "values": {"electron_mass_mₑ": 0.55, "electron_masses_by_direction_mₑ": {"at 3° from the normal to the bc plane": 0.52, "along b": 0.53, "at 3° from c": 0.6}, "electron_density_of_states_mass_mₑ": 0.54, "effective_density_of_conduction_states_at_300_K_per_cm3": 1e+19, "conduction_bottom_at": "Γ", "distance_to_the_next_conduction_band_eV": 0.64, "hole_mass_mₑ": 6.7, "hole_masses_by_direction_mₑ": {"along c": 3.6, "along a": 11, "along b": 14}, "hole_density_of_states_mass_mₑ": 5.0, "effective_density_of_valence_states_at_300_K_per_cm3": 2.8e+20, "valence_top_at": "zone-boundary point k = (1, 0, 0)", "distance_to_the_next_valence_band_eV": 0.0}, "ground_state": {"method": "r²SCAN", "program": "our DFT code", "energy_above_hull_meV_per_atom": 0, "magnetic_order_without_4f_moments": "none"}, "notes_on_the_results": {"notes": ["The remaining notes are on the crystal's structure and ground state.", "Learned potentials relaxed some other structures of this formula and put them higher, and DFT didn't calculate them, so one may still be lower."], "on_the_method": {"known_error": "We have no test on bands as narrow as its holes', whose masses depend strongly on the functional, and whose real carriers often hop as small polarons."}}, "run_times": {"this_property": ["Our DFT code, r²SCAN single point with band energies, 6 runs (80 atoms, 12 k-points): from 23 s (bands at 12 k-points) to 3.4 min (bands at 245 k-points) on 16 vCPUs (AMD EPYC), summing to 13 min.", "BoltzTraP2, band interpolation and Boltzmann transport (80 atoms, 15 bands, 419 irreducible k-points): 11 s on 4 vCPUs (AMD EPYC).", "Together these used 3.6 vCPU-hours."]}}